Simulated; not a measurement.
{"formula": "InVF3", "space_group": "C2/m", "property": "magnetic ground state among collinear orders", "method": {"name": "r²SCAN+U+rVV10 (U = 1 eV on V)", "program": "dft", "known_error": "On oxides and halides with a U in our tests, it told rightly whether a magnet has a net moment or is an antiferromagnet in 158 of 184, missed measured ordered moments by 0.3 μB on average, and gave an order to 10 of 11 that really have none. Its competing phases and elements may have used any of our builds. Put on one zero, their energies agreed within 0.13 meV per atom in nine of ten, but about one magnetic run in fifty ended in another state."}, "notes": ["The moments are spins alone, and a site's is that within a sphere whose radius is about 0.4 of its atom's shortest bond.", "In our tests on five chlorides and bromides, the gap in r²SCAN with a U was up to 1.5 eV too narrow. We have tested no fluoride, whose gap may be several eV too narrow."], "caution": "Some of these results are doubtful; see the notes after them.", "values": {"magnetic_order": "antiferromagnetic", "kind_of_order_is_decided_in_this_method": true, "net_moment_μB_per_formula_unit": 0.0, "site_moments_μB": {"V": [2.18, -2.18]}, "list_of_orders": [{"order": "the ground state's order (spins opposed in all of the V–V pairs at 3.03 Å, none at 4.15 Å and all at 7.27 Å)", "energy_meV_per_magnetic_atom": -86}, {"order": "spins opposed in all of the V–V pairs at 3.03 Å, none at 4.15 Å and none at 7.27 Å", "energy_meV_per_magnetic_atom": -86}, {"order": "spins opposed in 2/3 of the V–V pairs at 3.03 Å, all at 4.15 Å and none at 7.27 Å", "energy_meV_per_magnetic_atom": -65}, {"order": "spins opposed in 2/3 of the V–V pairs at 3.03 Å, none at 4.15 Å and all at 7.27 Å", "energy_meV_per_magnetic_atom": -56}, {"order": "parallel spins", "energy_meV_per_magnetic_atom": 0}]}, "structure": {"cell": {"a": 9.675, "b": 4.147, "c": 8.734, "beta": 108.85}, "sites": [["In", "4i", 0.1464, 0, 0.3537], ["V", "4i", 0.3696, 0, 0.0603], ["F", "4i", 0.1411, 0, 0.9527], ["F", "4i", 0.3408, 0, 0.2776], ["F", "4i", 0.4044, 0, 0.8349]], "relaxed_in": "r²SCAN+U+rVV10 (U = 1 eV on V)", "starting_structure": "a calculated one from the Alexandria database"}, "ground_state": {"method": "r²SCAN+U+rVV10", "program": "dft", "energy_above_hull_meV_per_atom": 100}, "notes_on_the_results": {"notes": ["By their coarse meshes of k-points, the list's energies can be several meV off.", "The crystal's relaxation moved far from the starting structure.", "Another structure of this formula, one from Alexandria in space group Pm-3m, lies 40 meV per atom below the crystal.", "Spins are opposed in all of the V–V pairs at 3.03 Å and in none at 4.15 Å. The spins form alternating (100) layers, 2.2 to 2.4 Å apart. The pairs that F bridges at over 140° are V–F–V at 4.15 Å (173°), all parallel.", "This is the lowest state found from 25 collinear starts. The list's distances and energies, per V, are from rougher runs with fewer k-points, on one structure close to the final one. With the two compared states relaxed and with the full k-points, this state lies 55 meV per V below parallel spins. The list leaves out further states, from −30 up."]}}